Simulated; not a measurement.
{"formula": "Ca2Rh4IrB4", "space_group": "Fmmm", "property": "relaxed structure and formation energy", "method": {"name": "r²SCAN", "program": "dft", "known_error": "On alloys and other crystals with few anions or none in our tests, it missed measured formation enthalpies by 0.05 eV per atom and volumes by 1.5% on average. Its competing phases and elements may have used any of our builds. Put on one zero, their energies agreed within 0.13 meV per atom in nine of ten, but about one magnetic run in fifty ended in another state."}, "notes": ["A learned potential took the relaxation's first steps, and DFT finished it. No distortion of lower symmetry was looked for, except any that an order of spins or orbitals brings, so the crystal may be unstable against one.", "The values with spin–orbit coupling rest on a further run, with no atom moved. All the others leave it out.", "The hull is built from a list of measured and predicted phases of these elements, in the same method. Most of those were relaxed by a learned potential and then loosely by DFT, which in a few left the potential's cell as it was.", "In our tests the cohesive energies of 22 transition metals missed by 0.4 eV per atom on average, and a compound carries its elements' errors in proportion.", "The states at the Fermi level are averaged over about 0.1 eV.", "A label such as Rh1 counts that element's sites, in the structure's order.", "Our list of phases has no other structure of this formula, so none was compared."], "values": {"formation_energy_eV_per_atom": -0.71, "energy_above_hull_meV_per_atom": 6, "cohesive_energy_eV_per_atom": 5.97, "band_gap_eV": 0.0, "states_at_fermi_level_per_eV_per_atom": 0.36, "unenhanced_sommerfeld_coefficient_mJ_per_K2_per_mol_of_atoms": 0.84, "density_g_per_cm3": 8.06, "volume_Å3_per_atom": 13.62, "magnetic_order": "none", "formation_energy_with_spin_orbit_eV_per_atom": -0.705, "band_gap_with_spin_orbit_eV": 0.0, "states_at_fermi_level_with_spin_orbit_per_eV_per_atom": 0.36, "dimensions_of_bonding": 3, "is_polar": false, "nearest_neighbours_Å": {"Rh–B": 2.11, "Ir–B": 2.14, "Ca–B": 2.97}, "neighbours": {"Ca": "8 B (2 at 2.97, 4 at 3.14 and 2 at 3.35 Å), 8 Rh (4 at 3.05 and 4 at 3.23 Å), 2 Ir at 3.16 Å and 3 Ca (1 at 3.19 and 2 at 3.64 Å)", "Rh1": "4 B at 2.20 Å, 4 Rh (2 at 2.73 and 2 at 2.80 Å), 2 Ir at 2.81 Å and 4 Ca at 3.23 Å", "Rh2": "4 B at 2.11 Å, 4 Rh (2 at 2.73 and 2 at 2.80 Å) and 4 Ca at 3.05 Å", "Ir": "4 B at 2.14 Å, 4 Rh at 2.81 Å and 4 Ca at 3.16 Å", "B": "4 Rh (2 at 2.11 and 2 at 2.20 Å), 1 Ir at 2.14 Å and 3 Ca (1 at 2.97 and 2 at 3.14 Å)"}, "lowest_mixture_of_other_formulas": [{"formula": "Ca3Rh8B6", "space_group": "Fmmm", "share_of_atoms": 0.773, "formation_energy_eV_per_atom": -0.698, "structure_is_from": "the Materials Project"}, {"formula": "CaIr2B2", "space_group": "Fddd", "share_of_atoms": 0.227, "formation_energy_eV_per_atom": -0.779, "structure_is_from": "the Materials Project"}], "energy_above_that_mixture_meV_per_atom": 6}, "structure": {"cell": {"a": 5.455, "b": 9.808, "c": 11.197}, "sites": [["Ca", "8i", 0, 0, 0.3576], ["Rh", "8e", 0.25, 0.25, 0], ["Rh", "8f", 0.25, 0.25, 0.25], ["Ir", "4a", 0, 0, 0], ["B", "16m", 0, 0.1586, 0.1313]], "relaxed_in": "r²SCAN", "before_relaxation": {"source": "a calculated one from the Open Quantum Materials Database", "space_group": "Fmmm", "cell": {"a": 5.491, "b": 9.86, "c": 11.257}, "sites": [["Ca", "8i", 0, 0, 0.3573], ["Rh", "8e", 0.25, 0.25, 0], ["Rh", "8f", 0.25, 0.25, 0.25], ["Ir", "4a", 0, 0, 0], ["B", "16m", 0, 0.1582, 0.1313]]}}, "notes_on_the_results": {"notes": ["The formation energy is relative to fcc Ca, fcc Rh, fcc Ir and α-rhombohedral B.", "No lower state came from starting with parallel or opposed spins."]}, "run_times": {"relaxation_and_ground_state": ["The learned potential PET-MAD, first guess at the structure, which DFT may not use (11 atoms): 13 s on 4 vCPUs (Intel Xeon).", "r²SCAN single point, 6 runs (11 atoms): from 12 s (60 k-points, spin-polarised) to 20 s (240 k-points, spin-polarised, light settings) on 4 vCPUs (AMD EPYC), summing to 93 s.", "r²SCAN single point, 6 runs: from 6 s (11 atoms, 240 k-points, spin-polarised, light settings) to 41 s (22 atoms, 128 k-points, spin-polarised, light settings) on 16 vCPUs (AMD EPYC), summing to 99 s.", "r²SCAN relaxation (11 atoms, 256 k-points, 5 steps): 10 s on 16 vCPUs (AMD EPYC).", "r²SCAN single point with band energies (11 atoms, 7×7×7 k-mesh, bands at 258 k-points): 10 s on 16 vCPUs (AMD EPYC).", "r²SCAN single point with density of states (11 atoms, 162 k-points, 1,296-point k-mesh for the density of states): 8 s on 16 vCPUs (AMD EPYC).", "r²SCAN+SOC single point with density of states (11 atoms, 162 k-points, 1,296-point k-mesh for the density of states): 33 s on 16 vCPUs (AMD EPYC).", "Together these used 50 vCPU-minutes."]}}